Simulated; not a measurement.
{"formula": "Sr3Ga3NbSi2O14", "space_group": "P321", "property": "Pockels effect", "method": {"name": "r²SCAN perturbation theory for χ⁽²⁾, the Raman tensors, the Born charges and the vibrations at Γ, in a clamped cell at 0 K and at low optical frequency", "program": "The DFT code, with our own scripts for combining those by Veithen, Gonze and Ghosez's formula", "known_error": "In our tests on ten bulk crystals with gaps over 1.5 eV in r²SCAN, a main entry was typically 16% from the measured one and 0.6 to 1.3 times it, but three or four times off against films of AlN and GaN, and other entries were rougher."}, "notes": ["r is in Voigt's notation, with x along a and z along c. Symmetry gives the entries that aren't listed, and all change sign in the inverted crystal.", "Each largest value is over all polarisations of the light and directions of the field. The field's sense, which isn't given, is the one that makes r positive, and its parts' signs follow that.", "A field E changes the refractive index n by −n³rE/2.", "The remaining notes are on the crystal's structure and ground state.", "In a wide-gap oxide of Ti, V, Nb, Ta, Mo or W, the gap in r²SCAN is typically 0 to 15% below the measured edge of absorption, by our tests."], "caution": "The crystal's structure or ground state is in some doubt; see the notes after the results.", "structure": {"cell": {"a": 8.3, "c": 5.081}, "sites": [["Sr", "3e", 0.4281, 0, 0], ["Ga", "3f", 0.746, 0, 0.5], ["Nb", "1a", 0, 0, 0], ["Si", "2d", "1/3", "2/3", 0.464], ["O", "2d", "1/3", "2/3", 0.7782], ["O", "6g", 0.0941, 0.2217, 0.7682], ["O", "6g", 0.1668, 0.6927, 0.3305]], "relaxed_in": "r²SCAN", "starting_structure": "a calculated one from the Materials Project"}, "values": {"largest_r_pm_per_V": 0.39, "largest_n3r_pm_per_V": 2.29, "largest_n3r_over_the_permittivity_along_the_field_pm_per_V": 0.19, "of_the_largest_r": {"light_polarised": "at θ = 66° from z and φ = 30° from x", "field": "along b", "electrons_part_pm_per_V": 0.3, "ions_part_pm_per_V": 0.09, "clamped_permittivity_along_the_field": 11.9, "vibrations_that_give_most": [{"frequency_cm-1": 122, "part_pm_per_V": -0.35, "kinetic_energy": "61% on Sr, 19% on O and 14% on Ga"}, {"frequency_cm-1": 433, "part_pm_per_V": 0.29, "kinetic_energy": "89% on O"}, {"frequency_cm-1": 650, "part_pm_per_V": 0.15, "kinetic_energy": "92% on O"}]}, "r_pm_per_V": {"r11": 0.32, "r41": 0.17}, "electrons_parts_pm_per_V": {"r11": 0.35, "r41": 0.0}, "ions_parts_pm_per_V": {"r11": -0.04, "r41": 0.17}, "refractive_indices_for_light_polarised": {"across c": 1.792, "along c": 1.866}}, "ground_state": {"method": "r²SCAN", "program": "dft", "energy_above_hull_meV_per_atom": 0, "magnetic_order": "none"}, "notes_on_the_results": {"notes": ["The electrons' response keeps r²SCAN's own gap, which is about 4.2 eV on its k-mesh, though a mesh can miss the band edges. The cell is clamped, as above its acoustic resonances, so the part that a piezoelectric strain adds is left out.", "The product n³r is largest for about the same light and field as r.", "The ratio of n³r to the clamped permittivity along the field is largest for about the same light and field as r.", "The remaining notes are on the crystal's structure and ground state.", "Learned potentials relaxed some other structures of this formula and put them higher, and DFT didn't calculate them, so one may still be lower."]}, "run_times": {"this_property": ["r²SCAN DFPT Raman tensors and χ⁽²⁾ with their ground state (23 atoms, 12 k-points, 36-point k-mesh for the density and further k-points of its own for the field's response): 73 s on 16 vCPUs (AMD EPYC).", "r²SCAN DFPT Γ-point phonons, permittivity and Born charges with their ground state (23 atoms, 36 k-points, further k-points of its own for the field's response): 52 s on 16 vCPUs (AMD EPYC).", "Together these used 33 vCPU-minutes."]}}